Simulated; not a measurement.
{"formula": "K2Sb4O7", "space_group": "C2/c", "property": "relaxed structure and formation energy", "method": {"name": "r²SCAN", "program": "our DFT code", "known_error": "On oxides and halides in our tests, it missed measured formation enthalpies by 0.07 eV per atom and volumes by 1% on average. Its competing phases and elements may have used any of our builds. Put on one zero, their energies agreed within 0.13 meV per atom in nine of ten, but about one magnetic run in fifty ended in another state."}, "notes": ["A learned potential took the relaxation's first steps, and DFT finished it. No distortion of lower symmetry was looked for, except any that an order of spins or orbitals brings, so the crystal may be unstable against one.", "The values with spin–orbit coupling rest on a further run, with no atom moved. All the others leave it out. In our tests on six compounds, our DFT code and VASP differed by 0.01 eV per atom on average in the coupling's effect on the formation energy.", "The hull is built from a list of measured and predicted phases of these elements, in the same method. Most of those were relaxed by a learned potential and then loosely by DFT, which in a few left the potential's cell as it was.", "A label such as Sb1 counts that element's sites, in the structure's order.", "The formation energy is relative to bcc K, rhombohedral Sb and O₂ molecules.", "Our list of phases has no other structure of this formula, so none was compared.", "The gap in r²SCAN is typically 20 to 30% too narrow, by our tests."], "structure": {"cell": {"a": 11.424, "b": 17.874, "c": 5.901, "beta": 118.09}, "sites": [["K", "8f", 0.1149, 0.0926, 0.1072], ["Sb", "8f", 0.1506, 0.2313, 0.6992], ["Sb", "8f", 0.1741, 0.4303, 0.2059], ["O", "4e", 0, 0.803, 0.25], ["O", "8f", 0.1534, 0.117, 0.5818], ["O", "8f", 0.2024, 0.315, -0.0097], ["O", "8f", 0.2665, 0.0058, 0.9918]], "relaxed_in": "r²SCAN", "before_relaxation": {"source": "a guess, made by putting other elements into another crystal's structure, and relaxing or resizing it with learned potentials", "space_group": "C2/c", "cell": {"a": 11.602, "b": 17.471, "c": 5.899, "beta": 116.38}, "sites": [["K", "8f", 0.1045, 0.0946, 0.0971], ["Sb", "8f", 0.1496, 0.2375, 0.6974], ["Sb", "8f", 0.187, 0.4292, 0.2304], ["O", "4e", 0, 0.7973, 0.25], ["O", "8f", 0.1485, 0.1236, 0.5625], ["O", "8f", 0.2091, 0.3162, 0.0106], ["O", "8f", 0.2487, 0.0058, 0.9627]]}}, "values": {"formation_energy_eV_per_atom": -1.555, "energy_above_hull_meV_per_atom": 19, "cohesive_energy_eV_per_atom": 4.0, "band_gap_eV": 3.32, "gap_is_direct": false, "least_direct_gap_eV": 3.36, "density_g_per_cm3": 4.23, "volume_Å3_per_atom": 20.44, "magnetic_order": "none", "formation_energy_with_spin_orbit_eV_per_atom": -1.545, "band_gap_with_spin_orbit_eV": 3.3, "least_direct_gap_with_spin_orbit_eV": 3.35, "dimensions_of_bonding": 3, "is_polar": false, "nearest_neighbours_Å": {"Sb–O": 1.96, "K–O": 2.64}, "neighbours": {"K": "6 O at 2.64 to 2.92 Å [1 more O at 3.36 Å]", "Sb1": "4 O at 1.98 to 2.16 Å [SbO₄, all to one side, with angles of 76 to 151°]", "Sb2": "4 O (3 at 1.96 to 2.08 and 1 at 2.52 Å) [SbO₃ trigonal pyramid]", "O1 and O4": "2 Sb at 1.97 to 2.08 Å (144 to 145° apart) and 2 K at 2.64 to 2.75 Å", "O2": "2 Sb at 1.96 and 2.16 Å (111° apart) and 2 K at 2.66 and 2.76 Å", "O3": "3 Sb (1 at 1.99, 1 at 2.14 and 1 at 2.52 Å, the nearest two 104° apart) and 1 K at 2.92 Å"}, "shortest_distances_of_other_pairs_Å": {"Sb–Sb": 3.26, "K–Sb": 3.6, "K–K": 3.73}, "lowest_mixture_of_other_formulas": [{"formula": "KSb3O5", "space_group": "P2_1/c", "share_of_atoms": 0.692, "formation_energy_eV_per_atom": -1.539, "structure_is_from": "the Materials Project"}, {"formula": "KSbO2", "space_group": "C2/c", "share_of_atoms": 0.308, "formation_energy_eV_per_atom": -1.654, "structure_is_from": "the Materials Project"}], "energy_above_that_mixture_meV_per_atom": 19}, "notes_on_the_results": {"notes": ["Through its 4 O, Sb1 shares edges with 2 Sb, and corners with 2 Sb (Sb–O–Sb 144 to 157°). Through its 4 O, Sb2 shares an edge with 1 Sb, and corners with 3 Sb (Sb–O–Sb 145 to 157°). That count leaves out K.", "No moments survive from a start with parallel spins.", "The band gap is indirect, from the zone-boundary point k = (0, 1, 0) to a point near k = (0.86, 0, −0.43). The least direct gap lies at the zone-boundary point k = (0, 1, 0). Here k is in the reciprocal axes of the conventional cell."]}, "run_times": {"relaxation_and_ground_state": ["The learned potential PET-MAD, first guess at the structure, which DFT may not use (26 atoms): 12 s on 4 vCPUs (AMD EPYC).", "Our DFT code, r²SCAN single point, 2 runs (26 atoms): 15 s (24 k-points, spin-polarised) and 17 s (96 k-points) on 16 vCPUs (Intel Xeon).", "Our DFT code, r²SCAN single point (26 atoms, 12 k-points): 17 s on 4 vCPUs (Intel Xeon).", "Our DFT code, r²SCAN relaxation (26 atoms, 24 k-points, 9 steps): 26 s on 16 vCPUs (Intel Xeon).", "Our DFT code, r²SCAN single point with band energies, 2 runs (26 atoms, 24 k-points): 15 s (bands at 71 k-points) and 28 s (bands at 41 k-points) on 16 vCPUs (Intel Xeon).", "Our DFT code, r²SCAN+SOC single point with band energies (26 atoms, 12 k-points, bands at 12 k-points): 26 s on 16 vCPUs (Intel Xeon).", "Together these used 36 vCPU-minutes."]}}